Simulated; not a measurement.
{"reaction": "MgCp2 + H2O → MgCp(OH) + CpH", "what": "Exchange of Cp in bis(cyclopentadienyl)magnesium with H2O, in the gas", "ligands": {"Cp": "cyclopentadienyl", "OH": "hydroxo"}, "about": "Each species is calculated as one uncharged molecule in vacuum, in its lowest form found, whatever its form in a real solid, liquid or vapour. Molecules are chosen to fill series, and some have never been made.", "series": ["Exchange of Cp in MCp2 with H2O, in the gas", "Exchange of X in MgX2 with H2O, in the gas", "Exchange of Cp in MgCp2 with a co-reactant, in the gas"], "method": {"program": "The DFT code, in Gaussian basis sets, with all electrons and scalar relativity (X2C).", "structures": "Shapes, conformers and spins were searched with the learned potential OrbMol-v2. The lowest few of each spin were then relaxed in PBE0-D3(BJ), which also gave the harmonic vibrations. That used x2c-TZVPPall on C and H, and the energies' basis on other atoms.", "energies": "Single points on those structures, each with a search for lower electronic states, in x2c-TZVPPall (quadruple zeta from K on) with added diffuse functions, and with no counterpoise correction. Open shells are unrestricted, and so is a singlet where that lowers it. Each species has the spin that is lowest in ωB97M-V, which is the main method. ωB97M(2) is a double hybrid.", "CCSD(T)": "On restricted Hartree–Fock orbitals, in x2c-TZVPPall, plus MP2's change on going to x2c-QZVPPall with added diffuse functions. Hf to Hg instead have cc-pwCVTZ-PP and cc-pwCVQZ-PP, with core potentials. The valence is correlated, with any shells just under it, and the rest is frozen. It isn't extrapolated to a complete basis.", "thermal_terms": "An ideal gas at 1 bar, of rigid rotors with PBE0-D3(BJ)'s unscaled harmonic vibrations. The entropy of modes under about 100 cm⁻¹ is damped by Grimme's formula. Only one conformer counts, so entropies and free energies of floppy molecules are rough. All the methods share these terms, and the spin–orbit shift.", "charges_and_bond_orders": "Intrinsic charges and spin populations come from the DFT code's own form of intrinsic atomic orbitals, and bond orders are Wiberg–Mayer indices in similar orbitals.", "spin_orbit_coupling": "Only degenerate radicals' first-order lowering is counted, from their PBE0 orbitals, or for a free atom from the DFT code's built-in PBE atom."}, "check_against_measurements": "This reaction counts as unchecked, as the check had too few cases like it. On 30 measured exchange enthalpies (nearly all the mean, per ligand, of replacing all of a centre's halides, methyls or hydrides with HF or water), ωB97M-V is off by a mean of 5 kJ/mol (11%), and passes the marks that were set beforehand.", "check_of_the_search": "Of 139 random reactions that were searched again, with 2.5 times the effort and other random starts, 0 of 263 species and 2 of 32 saddles came out over 4 kJ/mol lower. The largest fall in a barrier was 41 kJ/mol (13%). The reaction enthalpies moved by a mean of 0.1 kJ/mol (0.04%). That leaves out 1 whose repeat hadn't ended.", "products_less_reactants": {"enthalpy_at_298_K_kJ_per_mol": {"ωB97M-V": 38.5, "PBE0-D3(BJ)": 46.4, "r²SCAN-D4": 43.6, "ωB97M(2)": 39.8, "CCSD(T)": 35.9}, "agreement": "The 5 values agree on its sign. They span 11 kJ/mol, or 27% of ωB97M-V's.", "its_parts_kJ_per_mol": {"ωB97M-V electronic energy": 41.2, "spin–orbit shift": 0.0, "PBE0-D3(BJ) zero-point energy": -0.8, "heating to 298 K": -1.9}, "PBE0-D3(BJ)_entropy_at_298_K_J_per_mol_K": 54, "ωB97M-V_Gibbs_energy_at_1_bar_kJ_per_mol": {"298 K": 22, "500 K": 11, "700 K": 0}, "D3(BJ)_dispersion's_part_of_PBE0's_value_kJ_per_mol": 8.4}, "barrier": {"path": "One step, in the reactant's spin, in which one molecule of the co-reactant binds to the centre, and passes a hydrogen to the leaving ligand's donor atom. No other mechanism was searched, and one may be faster. Any complex of the two reactants isn't calculated here. Where a Lewis acid meets a base such as NH3 or H2O, the barrier from their complex can be higher by 100 kJ/mol or more.", "search": "It's the lowest found in 24 tries with the learned potential OrbMol-v2, refined in PBE0-D3(BJ). Only the potential's own saddle, which lies close by, was followed downhill to both sides.", "check_against_measurements": "This kind of step is unchecked, as the check had no such case. A check on 9 measured activation energies (of β-hydride elimination from alkyls of B, Al and Ga, and of the decay of SiH4, Si2H6 and GeH4) missed its marks, as only 5 gave a saddle in PBE0. With ωB97M-V added for such saddles, 9 of the same cases give one, and ωB97M-V is off by a mean of 10 kJ/mol (6.3%), and most on Si2H6, whose saddle lies under its products. Its changes between like molecules are 83% off, and too few are clear for a verdict.", "notes": ["In enthalpy the saddle lies below the separate products, so parting those takes more than this barrier."], "from_the_separate_reactants_to_the_saddle_without_tunnelling": {"enthalpy_at_298_K_kJ_per_mol": {"ωB97M-V": 24.5, "PBE0-D3(BJ)": 18.7, "r²SCAN-D4": 9.0, "ωB97M(2)": 27.3, "CCSD(T)": 27.4}, "agreement": "The 5 values agree on its sign. They span 18 kJ/mol, or 75% of ωB97M-V's.", "its_parts_kJ_per_mol": {"ωB97M-V electronic energy": 33.4, "spin–orbit shift": 0.0, "PBE0-D3(BJ) zero-point energy": -4.5, "heating to 298 K": -4.4}, "PBE0-D3(BJ)_entropy_at_298_K_J_per_mol_K": -129, "ωB97M-V_Gibbs_energy_at_1_bar_kJ_per_mol": {"298 K": 63, "500 K": 90, "700 K": 117}, "D3(BJ)_dispersion's_part_of_PBE0's_value_kJ_per_mol": -10.4}, "saddle_in_PBE0-D3(BJ)": {"imaginary_wavenumber_cm⁻¹": 635, "breaking": [{"bond": "O–H", "length_Å": 1.441, "order": 0.27}, {"bond": "Mg–C", "length_Å": 3.169, "order": 0.0}], "forming": [{"bond": "C–H", "length_Å": 1.255, "order": 0.53}, {"bond": "Mg–O", "length_Å": 1.898, "order": 0.25}], "moving_hydrogen's_intrinsic_charge_e": 0.29, "centre's_intrinsic_charge_e": 1.73, "atoms_Å": "Mg 0.000 0.000 0.000; C -0.068 -0.721 -2.233; C 0.423 0.606 -2.230; C -0.599 1.449 -1.745; C -1.724 0.645 -1.445; C -1.397 -0.695 -1.755; H 0.469 -1.596 -2.568; H 1.406 0.919 -2.549; H -0.532 2.519 -1.620; H -2.675 0.998 -1.075; H -2.052 -1.547 -1.652; C 0.617 -1.112 2.903; C 0.832 -2.189 1.951; C -0.275 -2.298 1.154; C -1.277 -1.368 1.636; C -0.765 -0.706 2.722; H 1.107 -1.082 3.870; H 1.754 -2.740 1.838; H -0.399 -2.975 0.320; H -2.274 -1.257 1.232; H -1.265 0.060 3.297; O 1.278 0.779 1.168; H 1.119 -0.179 2.232; H 2.176 1.002 0.933"}}, "rates": {"method": "Transition-state theory for this one path, with no tunnelling or recrossing, for a free precursor molecule in 100 Pa of the co-reactant. It's capped where the step or its reverse would outrun the collisions of hard spheres 5 Å across. Where the two bind by over about 90 kJ/mol, most of the precursor can be held as their complex, and reacts more slowly than this. It's the forward rate alone, in the high-pressure limit, so a small molecule at a reactor's pressure can be far slower, and a surface far faster. The rates aren't checked against measurements, and an error of 10 kJ/mol changes one 8-fold at 300 °C. The methods share their entropies, whose error can be tenfold too, and isn't in the spread.", "200 °C": {"log10_of_the_rate_per_s": {"ωB97M-V": 0.5, "PBE0-D3(BJ)": 1.1, "r²SCAN-D4": 2.2, "ωB97M(2)": 0.1, "CCSD(T)": 0.1}, "spread_across_methods_in_powers_of_ten": 2.0, "in_ωB97M-V": {"set_by": "the saddle", "ΔH_kJ_per_mol": 25, "log10_of_the_prefactor_of_exp(−ΔH/RT)_per_s": 3.2}}, "300 °C": {"log10_of_the_rate_per_s": {"ωB97M-V": 1.0, "PBE0-D3(BJ)": 1.5, "r²SCAN-D4": 2.4, "ωB97M(2)": 0.7, "CCSD(T)": 0.7}, "spread_across_methods_in_powers_of_ten": 1.7, "in_ωB97M-V": {"set_by": "the saddle", "ΔH_kJ_per_mol": 25, "log10_of_the_prefactor_of_exp(−ΔH/RT)_per_s": 3.3}}, "400 °C": {"log10_of_the_rate_per_s": {"ωB97M-V": 1.4, "PBE0-D3(BJ)": 1.8, "r²SCAN-D4": 2.6, "ωB97M(2)": 1.1, "CCSD(T)": 1.1}, "spread_across_methods_in_powers_of_ten": 1.4, "in_ωB97M-V": {"set_by": "the saddle", "ΔH_kJ_per_mol": 26, "log10_of_the_prefactor_of_exp(−ΔH/RT)_per_s": 3.4}}}, "species": [{"species": "MgCp2", "name": "bis(cyclopentadienyl)magnesium", "formula": "C10H10Mg", "spin": "singlet", "starts_relaxed": {"by the learned potential": 32, "by DFT, until clearly higher": 1}, "in_PBE0-D3(BJ)": {"bonds_to_the_centre": [{"ligand": "Cp", "count": 2, "binds": "by 5 of its 5 possible donor atoms", "distances_Å": {"Mg–C": [2.323, 2.323, 2.323, 2.324, 2.324]}, "sum_of_those_bonds'_orders": 0.31, "ligand's_intrinsic_charge_e": -0.9}], "angles_degrees": {"Cp–Mg–Cp": [180]}, "centre's_charge_e": {"intrinsic": 1.79, "Bader": 1.71}, "dipole_moment_D": 0.01, "highest_filled_level_eV": -6.36, "orbital_gap_eV": 6.09, "zero_point_energy_kJ_per_mol": 439.6, "entropy_at_298_K_J_per_mol_K": 390, "strongest_harmonic_infrared_bands_[cm⁻¹,km/mol]": [[502, 90], [797, 558], [1035, 85], [1154, 8], [3247, 12]], "atoms_Å": "Mg 0.000 0.000 0.000; C 0.705 0.125 -2.211; C 1.065 1.336 -1.575; C -0.123 1.995 -1.184; C -1.218 1.192 -1.578; C -0.707 0.036 -2.212; H 1.387 -0.598 -2.632; H 2.071 1.699 -1.426; H -0.184 2.951 -0.685; H -2.263 1.426 -1.433; H -1.291 -0.767 -2.636; C 0.603 0.013 2.243; C 1.249 -1.086 1.632; C 0.253 -1.985 1.184; C -1.008 -1.440 1.519; C -0.792 -0.205 2.173; H 1.090 0.864 2.696; H 2.316 -1.222 1.536; H 0.426 -2.927 0.686; H -1.968 -1.894 1.321; H -1.558 0.448 2.564"}}, {"species": "H2O", "name": "water", "formula": "H2O", "smiles": "O", "spin": "singlet"}, {"species": "MgCp(OH)", "name": "(cyclopentadienyl)(hydroxo)magnesium", "formula": "C5H6MgO", "spin": "singlet", "starts_relaxed": {"by the learned potential": 32, "by DFT, until clearly higher": 1}, "in_PBE0-D3(BJ)": {"bonds_to_the_centre": [{"ligand": "Cp", "count": 1, "binds": "by 5 of its 5 possible donor atoms", "distances_Å": {"Mg–C": [2.3, 2.302, 2.304, 2.307, 2.308]}, "sum_of_those_bonds'_orders": 0.29, "ligand's_intrinsic_charge_e": -0.9}, {"ligand": "OH", "count": 1, "distances_Å": {"Mg–O": 1.79}, "bond_order": 0.36, "relaxed_force_constant_N_per_m": 223, "ligand's_intrinsic_charge_e": -0.85}], "angles_degrees": {"Cp–Mg–O": [177]}, "centre's_charge_e": {"intrinsic": 1.76, "Bader": 1.73}, "dipole_moment_D": 1.39, "highest_filled_level_eV": -7.0, "orbital_gap_eV": 6.36, "zero_point_energy_kJ_per_mol": 251.7, "entropy_at_298_K_J_per_mol_K": 359, "strongest_harmonic_infrared_bands_[cm⁻¹,km/mol]": [[264, 35], [283, 81], [815, 357], [1033, 53], [4051, 61]], "atoms_Å": "Mg 0.000 0.000 0.000; C 0.303 2.201 -0.612; C -0.850 2.127 0.206; C -1.814 1.338 -0.467; C -1.256 0.924 -1.700; C 0.052 1.457 -1.789; H 1.207 2.747 -0.386; H -0.981 2.608 1.164; H -2.808 1.111 -0.112; H -1.750 0.326 -2.451; H 0.731 1.336 -2.620; O 0.599 -1.446 0.868; H 1.160 -2.202 0.748"}}, {"species": "CpH", "name": "cyclopentadiene", "formula": "C5H6", "smiles": "C1=CCC=C1", "spin": "singlet"}], "run_times": ["search over shapes, conformers and spins, with the learned potential OrbMol-v2, 4 runs (3 to 21 atoms): 13 to 80 s each on 4 vCPUs (AMD EPYC, Intel Xeon).", "PBE0-D3(BJ) relaxations and vibrations, in the DFT code (21 atoms): 76 s on 8 vCPUs (AMD EPYC).", "single points in four functionals, with PBE0's charges and bond orders, in the DFT code, 2 runs (21 to 24 atoms): 90 to 110 s each on 8 vCPUs (AMD EPYC).", "PBE0-D3(BJ) relaxations and vibrations, in the DFT code, 3 runs (3 to 13 atoms): 7 to 43 s each on 4 vCPUs (AMD EPYC).", "single points in four functionals, with PBE0's charges and bond orders, in the DFT code, 3 runs (3 to 13 atoms): 13 to 74 s each on 4 vCPUs (AMD EPYC).", "CCSD(T) in a triple-zeta basis, and MP2 in a quadruple-zeta one, in the DFT code (21 atoms): 328 s on 32 vCPUs (AMD EPYC).", "CCSD(T) in a triple-zeta basis, and MP2 in a quadruple-zeta one, in the DFT code (3 atoms): 3 s on 4 vCPUs (AMD EPYC).", "CCSD(T) in a triple-zeta basis, and MP2 in a quadruple-zeta one, in the DFT code (13 atoms): 39 s on 16 vCPUs (AMD EPYC).", "CCSD(T) in a triple-zeta basis, and MP2 in a quadruple-zeta one, in the DFT code (11 atoms): 24 s on 8 vCPUs (AMD EPYC).", "search for the saddle point, with the learned potential OrbMol-v2 (24 atoms): 430 s on 4 vCPUs (AMD EPYC).", "PBE0-D3(BJ) saddle search and vibrations, in the DFT code (24 atoms): 94 s on 8 vCPUs (AMD EPYC).", "CCSD(T) in a triple-zeta basis, and MP2 in a quadruple-zeta one, in the DFT code (24 atoms): 29 s on one H200."]}